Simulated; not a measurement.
{"material": "amorphous SiO₂/largely crystalline HfO₂ with an oxide layer of 75% Tc and 25% Be", "family": "dipole layers between amorphous silica and largely crystalline hafnia", "design": {"dopant": "Be", "codopant": "Tc", "share": 75}, "added_cations_1e14_per_cm2": {"Be": 1.81, "Tc": 5.44}, "method": "Learned potentials made this structure. NEP89 quenched the two films, and PET-MAD relaxed them, and then, with every mass set to 25 u, melted the middle of the stack at 5000 K, held it at 3200 K for 4.5 ps, cooled it to 1400 K in 9 ps and then to 100 K, and relaxed it. r²SCAN at 500 eV (PAW, Γ point, dipole correction) then relaxed it for up to 12 steps, towards 0.12 eV/Å. Atoms tagged 0 stayed where the potentials put them, and those tagged 2 moved as one body. The undoped stacks' and crystalline oxides' values were calculated beforehand in the DFT code, with the same PAW files. A threshold shift is the vacuum step of a blank, which is the same stack with a layer of HfO₂, less this stack's. In trials with Tc alone, no chain of bonds joined the silica to the hafnia in 8 of 11 cells. The shift of such a cell is that of two separate faces with the oxide between them, and not of a bonded gate stack.", "check_against_measurements": "This method missed its check: for six elements, differences between mean shifts were 0.32 V off, where 0.25 was allowed and predicting no change gives 0.44. That supports a large change's direction, and not its size. The other quantities are unchecked. No measured shift was compared for Be. No measured shift was compared for Tc.", "limits": "There is no silicon channel, gate metal or fixed charge, and the layer was put at the interface by hand. The potentials have no explicit long-range electrostatics. PET-MAD's energies favour large dipoles more than r²SCAN's do, so it probably exaggerates differences between layers. The slab's free faces can set its gap. The melt's height is fixed by an assumed volume for each oxide, which the added thickness mostly repeats.", "note": "This is one small glass. Its step scatters from glass to glass by 0.6 to 1.2 V, depending on the layer, so only the mean of many is a prediction. A state's shares are as the DFT code divides it among the atoms, and another division would give other shares.", "zero_of_the_shifts": "The blank only adds HfO₂ to HfO₂, which should shift nothing, yet its vacuum step lies 0.26 ± 0.05 V from that of the stack with no layer, for an unknown cause. So the zero of these shifts is unsure by about that much, and those from the blank were mostly more negative than the measured ones.", "left_out_of_the_mean_because": "the gap was under 0.2 eV", "r2SCAN": {"vacuum_step_hafnia_less_silica_eV": -1.167, "slab_gap_eV": 0.064, "highest_filled_state_shares": {"O": 0.91, "Si": 0.0, "Hf": 0.05, "Tc": 0.04, "Be": 0.0}, "lowest_empty_state_shares": {"O": 0.5, "Si": 0.0, "Hf": 0.02, "Tc": 0.48, "Be": 0.0}, "threshold_shift_V": 0.192, "largest_force_left_eV_per_angstrom": 1.58, "dopants": {"Be": {"effective_coordination_number": 2.97, "oxygen_bond_angstrom": 1.581, "share_of_its_oxygens_on_Si": 0.0, "share_of_its_oxygens_on_Hf": 1.0}, "Tc": {"effective_coordination_number": 4.02, "oxygen_bond_angstrom": 1.729, "share_of_its_oxygens_on_Si": 0.0, "share_of_its_oxygens_on_Hf": 0.54}}, "Si_O_Si_bridges": 48, "oxygens_on_one_Si": 0, "O_O_bonds": 0}, "structure_from_the_learned_potentials": {"cell_angstrom": [10.5, 10.5, 31.0], "elements": "O O O O O O Si O Si Si Si O O O O O Si Si Si O O O O O O Si Si Si O O O Si O O O O Si O O O O Si O O O O Si Si O O Si Si O O Si O O O O O Si Si Si Si O O O Si O O O Si O O Hf O O Hf O Hf O O O Hf O Hf O O O O Hf O Hf Hf Hf Hf O O O O O O Hf O O O Hf O Hf O O O O Hf O O Hf Hf O O O Hf O O Hf O Hf O O O Hf Hf O O O Hf Hf O O O O Hf O O O O O Tc O O O O Tc O O Tc O O O O O O Tc O Tc O O O O Tc O Be O O Be", "tags": "1011100110110100010100100110001000010111100100001000111100111110010101012111221222212211122121112112112221111211222212122112211221112212211122211111111111111111111111111111111", "positions_angstrom": [[7.803, 2.62, 9.674], [5.072, 6.774, 6.335], [5.938, 5.669, 9.493], [8.139, 4.313, 11.632], [0.984, 8.309, 11.76], [7.881, 7.636, 5.998], [1.552, 8.604, 6.34], [5.746, 8.26, 10.468], [4.354, 5.308, 9.543], [4.148, 9.952, 6.172], [8.052, 0.014, 11.532], [3.773, 6.436, 10.535], [2.979, 3.093, 6.242], [3.565, 2.164, 12.255], [3.766, 5.393, 8.065], [9.77, 1.144, 8.429], [4.413, 2.364, 6.473], [5.459, 8.835, 11.962], [8.202, 1.289, 8.833], [3.999, 3.866, 10.196], [1.189, 4.68, 7.824], [5.832, 3.13, 6.165], [1.762, 0.276, 11.978], [2.469, 7.542, 7.205], [9.342, 5.638, 5.276], [0.989, 6.743, 11.448], [3.335, 0.634, 11.723], [9.357, 4.074, 5.723], [6.7, 7.83, 8.189], [0.802, 9.751, 7.204], [1.121, 6.493, 9.823], [0.252, 5.694, 8.685], [4.373, 0.968, 5.625], [9.897, 6.681, 7.684], [2.63, 5.498, 5.742], [8.002, 6.794, 10.429], [3.447, 0.871, 8.627], [8.014, 1.562, 12.048], [0.636, 9.872, 9.772], [5.944, 2.942, 11.631], [10.08, 6.062, 11.883], [7.42, 2.819, 6.445], [1.883, 1.278, 8.443], [4.344, 4.809, 12.601], [0.444, 3.66, 5.635], [4.423, 2.023, 8.062], [1.805, 4.212, 6.367], [0.62, 0.262, 8.443], [6.928, 9.559, 12.26], [3.784, 10.035, 7.765], [9.432, 7.019, 6.144], [6.34, 7.835, 6.612], [4.355, 9.998, 12.288], [9.654, 4.89, 9.569], [6.611, 7.153, 9.655], [2.19, 6.237, 12.437], [8.34, 2.939, 5.037], [7.462, 1.465, 7.378], [4.788, 7.495, 12.708], [3.729, 0.613, 10.163], [4.432, 3.436, 11.715], [8.925, 5.509, 10.882], [3.8, 6.293, 12.159], [3.541, 6.37, 6.79], [8.438, 3.956, 7.121], [7.834, 0.061, 9.875], [2.795, 9.296, 5.467], [7.494, 2.877, 11.251], [5.598, 9.187, 6.047], [9.575, 10.064, 11.873], [0.24, 7.899, 5.601], [0.591, 9.799, 11.378], [7.778, 3.054, 23.945], [0.786, 10.144, 20.298], [2.573, 6.481, 21.814], [8.723, 10.051, 20.58], [7.777, 10.055, 23.945], [3.939, 1.3, 24.442], [10.28, 5.235, 18.335], [1.273, 6.549, 25.537], [7.821, 1.302, 25.902], [10.305, 6.551, 24.143], [10.304, 3.051, 24.145], [9.954, 1.3, 20.77], [2.568, 4.8, 25.913], [1.274, 3.049, 25.538], [4.785, 7.604, 16.028], [2.401, 8.37, 14.256], [8.814, 1.568, 22.321], [7.821, 4.801, 25.9], [6.528, 3.048, 25.532], [6.792, 8.137, 21.152], [9.191, 4.8, 24.429], [2.314, 3.067, 21.784], [5.171, 4.605, 20.662], [7.592, 3.28, 21.86], [0.127, 1.299, 25.958], [0.884, 2.991, 20.143], [2.966, 7.713, 18.171], [5.381, 1.298, 25.963], [5.482, 1.402, 18.065], [3.721, 1.251, 22.106], [1.274, 10.048, 25.538], [0.127, 4.801, 25.959], [2.527, 6.553, 23.956], [9.019, 4.817, 22.285], [10.196, 4.782, 20.547], [9.056, 8.062, 22.383], [4.919, 8.54, 20.532], [10.304, 10.049, 24.146], [1.271, 8.15, 21.778], [5.848, 2.604, 21.104], [5.052, 10.049, 24.15], [6.528, 6.548, 25.531], [2.568, 1.303, 25.914], [5.38, 8.298, 25.963], [2.272, 10.061, 21.813], [9.191, 1.3, 24.43], [7.084, 5.123, 20.262], [2.526, 3.054, 23.954], [7.778, 6.553, 23.944], [7.676, 6.429, 21.8], [2.236, 5.088, 17.636], [2.569, 8.302, 25.911], [3.94, 8.299, 24.44], [3.689, 4.7, 22.29], [10.025, 8.435, 20.719], [5.381, 4.799, 25.962], [7.82, 8.301, 25.899], [10.142, 4.805, 15.445], [2.062, 3.125, 18.451], [1.879, 9.875, 18.442], [0.126, 8.298, 25.96], [5.052, 3.049, 24.15], [8.298, 3.55, 17.042], [6.528, 10.048, 25.532], [9.192, 8.299, 24.429], [1.217, 9.675, 16.366], [2.291, 1.224, 18.496], [3.749, 8.386, 22.281], [5.052, 6.548, 24.148], [3.939, 4.799, 24.441], [2.526, 10.055, 23.955], [1.176, 4.811, 21.98], [5.642, 8.564, 18.563], [8.978, 3.117, 20.339], [4.273, 6.538, 20.54], [5.118, 8.986, 16.921], [10.353, 0.23, 18.075], [9.287, 6.59, 20.368], [6.315, 4.898, 22.441], [10.15, 8.449, 14.356], [1.057, 8.346, 15.259], [6.298, 9.841, 16.094], [5.857, 10.379, 21.047], [9.422, 1.509, 17.342], [8.231, 6.284, 16.664], [8.132, 1.483, 18.438], [8.966, 1.049, 15.798], [1.58, 6.057, 19.956], [3.678, 9.952, 17.077], [3.367, 3.495, 20.029], [5.194, 2.884, 17.312], [3.493, 2.933, 16.889], [1.628, 6.648, 18.208], [5.469, 4.189, 18.436], [0.254, 2.741, 17.385], [1.11, 1.333, 22.056], [1.028, 6.913, 16.321], [9.248, 4.965, 16.851], [0.462, 8.034, 18.7], [7.275, 9.702, 21.131], [3.245, 9.637, 20.022], [6.052, 3.004, 15.874], [5.156, 1.223, 21.349]]}, "structure_after_r2SCAN": {"cell_angstrom": [10.5, 10.5, 31.0], "elements": "O O O O O O Si O Si Si Si O O O O O Si Si Si O O O O O O Si Si Si O O O Si O O O O Si O O O O Si O O O O Si Si O O Si Si O O Si O O O O O Si Si Si Si O O O Si O O O Si O O Hf O O Hf O Hf O O O Hf O Hf O O O O Hf O Hf Hf Hf Hf O O O O O O Hf O O O Hf O Hf O O O O Hf O O Hf Hf O O O Hf O O Hf O Hf O O O Hf Hf O O O Hf Hf O O O O Hf O O O O O Tc O O O O Tc O O Tc O O O O O O Tc O Tc O O O O Tc O Be O O Be", "tags": "1011100110110100010100100110001000010111100100001000111100111110010101012111221222212211122121112112112221111211222212122112211221112212211122211111111111111111111111111111111", "positions_angstrom": [[7.807, 2.616, 9.678], [5.072, 6.774, 6.335], [5.946, 5.661, 9.488], [8.158, 4.306, 11.635], [0.997, 8.315, 11.785], [7.881, 7.636, 5.998], [1.552, 8.604, 6.34], [5.754, 8.248, 10.464], [4.364, 5.297, 9.537], [4.148, 9.952, 6.172], [8.055, 0.009, 11.522], [3.778, 6.42, 10.531], [2.979, 3.093, 6.242], [3.585, 2.153, 12.258], [3.766, 5.393, 8.065], [9.77, 1.144, 8.429], [4.413, 2.364, 6.473], [5.458, 8.827, 11.951], [8.202, 1.289, 8.833], [4.022, 3.853, 10.192], [1.189, 4.68, 7.824], [5.832, 3.13, 6.165], [1.762, 0.286, 11.962], [2.469, 7.542, 7.205], [9.342, 5.638, 5.276], [0.993, 6.751, 11.453], [3.337, 0.629, 11.715], [9.357, 4.074, 5.723], [6.7, 7.83, 8.189], [0.802, 9.751, 7.204], [1.114, 6.499, 9.827], [0.252, 5.694, 8.685], [4.373, 0.968, 5.625], [9.897, 6.681, 7.684], [2.63, 5.498, 5.742], [8.005, 6.786, 10.429], [3.447, 0.871, 8.627], [8.028, 1.555, 12.046], [0.635, 9.869, 9.771], [5.96, 2.937, 11.642], [10.085, 6.068, 11.886], [7.42, 2.819, 6.445], [1.883, 1.278, 8.443], [4.348, 4.799, 12.596], [0.444, 3.66, 5.635], [4.423, 2.023, 8.062], [1.805, 4.212, 6.367], [0.62, 0.262, 8.443], [6.923, 9.561, 12.254], [3.784, 10.035, 7.765], [9.432, 7.019, 6.144], [6.34, 7.835, 6.612], [4.345, 9.98, 12.276], [9.66, 4.887, 9.57], [6.618, 7.144, 9.652], [2.199, 6.241, 12.435], [8.34, 2.939, 5.037], [7.462, 1.465, 7.378], [4.791, 7.488, 12.7], [3.741, 0.615, 10.16], [4.446, 3.427, 11.712], [8.935, 5.507, 10.882], [3.804, 6.284, 12.152], [3.541, 6.37, 6.79], [8.438, 3.956, 7.121], [7.832, 0.059, 9.872], [2.795, 9.296, 5.467], [7.507, 2.875, 11.253], [5.598, 9.187, 6.047], [9.576, 10.052, 11.868], [0.24, 7.899, 5.601], [0.596, 9.798, 11.374], [7.985, 4.099, 25.122], [0.979, 11.211, 21.252], [2.796, 7.535, 23.034], [8.902, 11.04, 21.848], [7.985, 11.1, 25.123], [4.147, 2.345, 25.619], [10.519, 6.258, 19.515], [1.481, 7.594, 26.714], [8.029, 2.347, 27.079], [10.513, 7.596, 25.32], [10.512, 4.096, 25.322], [10.066, 2.334, 21.819], [2.776, 5.845, 27.09], [1.482, 4.094, 26.715], [5.337, 8.852, 17.152], [2.665, 8.463, 15.194], [9.015, 2.616, 23.455], [8.028, 5.846, 27.077], [6.736, 4.093, 26.709], [6.987, 9.215, 22.56], [9.399, 5.845, 25.607], [2.511, 4.093, 22.952], [5.387, 5.67, 21.873], [7.811, 4.348, 23.052], [0.335, 2.344, 27.135], [1.143, 4.06, 21.208], [3.234, 8.626, 19.134], [5.589, 2.344, 27.14], [6.344, 3.019, 18.889], [3.927, 2.306, 23.275], [1.482, 11.094, 26.715], [0.335, 5.846, 27.136], [2.735, 7.598, 25.133], [9.263, 5.875, 23.463], [10.406, 5.814, 21.684], [9.355, 9.068, 23.546], [5.167, 9.56, 21.81], [10.511, 11.094, 25.324], [1.499, 9.229, 22.873], [6.055, 3.665, 22.324], [5.26, 11.094, 25.327], [6.736, 7.593, 26.708], [2.776, 2.348, 27.092], [5.588, 9.343, 27.14], [2.445, 11.127, 22.958], [9.399, 2.345, 25.607], [7.324, 6.129, 21.512], [2.734, 4.099, 25.132], [7.986, 7.598, 25.122], [7.934, 7.489, 23.01], [2.403, 6.041, 18.726], [2.776, 9.347, 27.089], [4.148, 9.344, 25.618], [3.884, 5.731, 23.469], [10.238, 9.486, 21.844], [5.589, 5.844, 27.14], [8.028, 9.346, 27.077], [9.928, 5.89, 16.697], [2.465, 4.099, 19.621], [2.327, 10.805, 19.527], [0.334, 9.343, 27.137], [5.26, 4.094, 25.327], [8.354, 4.725, 18.621], [6.736, 11.093, 26.709], [9.399, 9.344, 25.607], [2.374, 10.322, 17.274], [2.543, 2.19, 19.537], [3.938, 9.439, 23.485], [5.26, 7.594, 25.326], [4.147, 5.844, 25.619], [2.734, 11.1, 25.133], [1.404, 5.868, 23.089], [6.014, 9.205, 19.912], [9.185, 4.211, 21.522], [4.478, 7.59, 21.804], [5.737, 9.977, 18.341], [10.952, 0.887, 18.427], [9.503, 7.646, 21.499], [6.529, 5.982, 23.638], [10.736, 9.762, 15.51], [1.573, 9.106, 16.305], [7.094, 10.844, 17.866], [6.073, 11.446, 22.247], [10.018, 2.333, 18.352], [8.224, 7.446, 18.171], [9.168, 2.319, 19.888], [9.085, 2.298, 16.941], [1.977, 7.091, 21.054], [4.405, 11.055, 18.659], [3.639, 4.491, 21.208], [5.63, 4.454, 18.383], [3.935, 4.066, 18.119], [1.886, 7.605, 19.351], [5.573, 5.642, 19.668], [0.657, 3.668, 18.308], [1.305, 2.358, 23.126], [1.072, 7.88, 17.506], [9.239, 6.108, 18.207], [0.807, 9.03, 19.825], [7.476, 10.757, 22.479], [3.5, 10.641, 21.215], [6.286, 5.06, 16.95], [5.37, 2.287, 22.547]]}, "run_times": ["melt and quench of 2 cells with the learned potential PET-MAD, 64 runs (175 atoms): 2,237 to 7,540 s each on 4 vCPUs (AMD EPYC, Intel Xeon).", "r²SCAN relaxation, 126 runs (175 atoms): 213 to 1,659 s each on 16 vCPUs (AMD EPYC, Intel Xeon).", "HSE06 single point, 3 runs (175 atoms): 982 to 1,616 s each on 16 vCPUs (AMD EPYC, Intel Xeon)."]}